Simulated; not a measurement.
{"formula": "Mn3Co4Ge6", "space_group": "Cmm2", "property": "orbital make-up of the electronic states", "method": {"name": "r²SCAN, with Löwdin's projections of the states", "program": "our DFT code", "known_error": "In our tests on 61 crystals, our DFT code and VASP agreed within 0.05 eV on a centre and 1 point on a share nine times in ten, but another choice of orbitals often changes a share by 10 to 60% of itself, and typically moves a centre by 0.1 eV, or by 0.3 for an early metal's d and 0.7 for a metal's p."}, "notes": ["Our DFT code projects the states on free atoms' orbitals, made orthogonal by Löwdin's method, and our own script averages over energy, so counts and shares are approximate.", "A shell's centre is the mean energy of the middle 80% of its filled states, over all its element's atoms, and its marks are the means around their 10% and 90% points. Its count includes its share of the bonds, so a formally empty shell has one too.", "Energies are from the Fermi level, and states are counted down to −12 eV, or −17 for Ge 4s and Ge 4p. A shell may have gaps between its marks, so its centre is a mean and needn't be a level. Weight in a distant band can pull a mark far out, and the centre too.", "Densities of states are of both spins, and are converged to about 5%, except beside narrow peaks and in dips. Those at the Fermi level are averaged over about 0.1 eV, so beside a steep edge they take in its tail.", "The rest of the states lies in shells that aren't named, such as most elements' outer s, or in no orbital, as between the atoms. Most metals' empty p shells aren't projected on, so their neighbours' counts and shares take in part of that weight.", "The remaining notes are on the crystal's structure and ground state.", "r²SCAN puts the magnetic metals Cr, Fe and Co too low in energy beside many of their compounds, so one that has been made can seem unstable, most of all where that element is among its competing phases.", "r²SCAN can give a metal moments that are too large, or that the real one lacks, and can choose the wrong order."], "values": {"filled_shells": {"Mn 3d": {"electrons_per_atom": 5.8, "centre_eV": -2.79, "lower_mark_eV": -4.9, "upper_mark_eV": -0.9}, "Co 3d": {"electrons_per_atom": 8.0, "centre_eV": -2.05, "lower_mark_eV": -4.3, "upper_mark_eV": -0.6}, "Ge 4s": {"electrons_per_atom": 1.5, "centre_eV": -9.27, "lower_mark_eV": -12.0, "upper_mark_eV": -4.2}, "Ge 4p": {"electrons_per_atom": 2.9, "centre_eV": -4.2, "lower_mark_eV": -8.4, "upper_mark_eV": -1.4}}, "states_at_the_fermi_level_per_eV_per_atom": 0.28, "mean_states_per_eV_per_atom_in_ranges_from_the_fermi_level": {"−1.5 to 0 eV": 0.89, "−0.3 to 0 eV": 0.37, "0 to 0.3 eV": 0.41, "0 to 1.5 eV": 0.56}, "shares_at_the_fermi_level_percent": {"Co 3d": 44, "Mn 3d": 31, "Ge 4p": 18, "Ge 4s": 2, "the rest": 4}, "states_at_the_fermi_level_per_eV_per_atom_of_its_element": {"Mn 3d": 0.38, "Co 3d": 0.4, "Ge 4s": 0.013, "Ge 4p": 0.11}}, "structure": {"cell": {"a": 5.065, "b": 8.676, "c": 7.844}, "sites": [["Mn", "2a", 0, 0, 0], ["Mn", "4c", 0.25, 0.25, 0.2399], ["Co", "2b", 0, 0.5, 0.2371], ["Co", "2b", 0, 0.5, 0.7399], ["Co", "4c", 0.25, 0.25, 0.7393], ["Ge", "2a", 0, 0, 0.3333], ["Ge", "2a", 0, 0, 0.6637], ["Ge", "4e", 0, 0.3347, 0.5013], ["Ge", "4e", 0, 0.3323, 0.9791]], "relaxed_in": "r²SCAN", "starting_structure": "a calculated one from the Materials Project"}, "ground_state": {"method": "r²SCAN", "program": "our DFT code", "energy_above_hull_meV_per_atom": 118, "magnetic_order": "ferromagnetic"}, "notes_on_the_results": {"notes": ["Within 1.5 eV of the Fermi level the density of states, per eV and atom and averaged over about 0.1 eV, is highest (1.56) at −0.70 eV. Within 1.5 eV of the Fermi level it is lowest (0.28) at the Fermi level."]}, "run_times": {"this_property": ["Our DFT code, r²SCAN single point with density of states (13 atoms, 320 k-points, 2,025-point k-mesh for the density of states, spin-polarised): 3.1 min on 16 vCPUs (AMD EPYC)."]}}